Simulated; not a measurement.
{"material": "amorphous Ge₂₆In₈Te₃₅Se₃₁", "family": "infrared chalcogenide glasses", "design": {"base": "Te", "second": "Se", "second_percent": 31, "third": "Ge", "third_percent": 26, "fourth": "In", "fourth_percent": 8}, "nominal_atomic_percent": {"Ge": 26.0, "In": 8.0, "Se": 31.0, "Te": 35.0}, "method": "One cell of this glass, which learned potentials quenched from the melt and DFT then relaxed. One cell's values scatter about the glass's. The melts were cooled under a load, which was chosen to bring six trial glasses near their measured densities. So fast a quench leaves more disorder than a real glass has, and the composition may really crystallise or unmix. VASP then calculated the cells in r²SCAN+rVV10 at one k-point, without spin. A cell counts as relaxed if no force is over 0.15 eV/Å. A learned potential proposes how the ions follow a strain or a field, and directions in which it slides are pinned. That can leave one cell's modulus a fifth too high. The moduli are Voigt's averages, an upper bound. Neighbours are counted within 0.4 Å of the sum of their covalent radii but not across four-membered rings, and their means are over the atoms. The mean bond length averages each kind of bond's median. The formation energy is from the elements' crystals and molecules, whose runs had their own cutoff and k-meshes, with no correction. The electrons' responses are plain r²SCAN's. The spectrum is of independent electrons on a finer mesh, with the empty bands raised by HSE06's shift. Tauc's line is fitted where α is 100,000 to 400,000 per cm. The index is at 1550 nm, from that spectrum alone. The index leaves out the defects' absorption, below the Tauc gap or under 0.25 eV in r²SCAN. A nearly gapless cell's index can be a fifth from the others'.", "check_against_measurements": {"summary": "Against measurements on chalcogenide films and glasses, this method's mean error, and its root-mean-square error in a change, were: density 3% low and 4% (32 cases, and 1 with no value); Young's modulus 14% low and 20% (32 cases); index 7% high and 11% (18 cases); dielectric constant κ 4% high and 24% (8 cases, and 2 with no value); Tauc gap 22% low and 29% (27 cases). Over amorphous materials of all sorts, they were 1% high and 2% for 50 bond lengths, and 1% high and 13% for 53 coordination numbers. Between like materials the Tauc gap did no better than predicting no change. There were too few cases to judge dielectric constant κ. No formation energy or thermal conductivity was compared.", "properties": {"density": {"bar": "met", "least_change_taken_as_resolved": "10%"}, "Young's modulus": {"bar": "missed, with an error in a change of 20%, against a bar of 13% and 44% for predicting no change", "least_change_taken_as_resolved": "22%"}, "refractive index": {"bar": "missed, with an error in a change of 11%, against a bar of 3.5% and 22% for predicting no change", "least_change_taken_as_resolved": "13%"}, "mean bond length": {"bar": "missed, with an error in a change of 2.7% among films, against a bar of 2% and 22% for predicting no change", "least_change_taken_as_resolved": "4%"}, "mean coordination number": {"bar": "missed, with an error in a change of 13% (15% among films), against a bar of 10% and 69% for predicting no change", "least_change_taken_as_resolved": "17%"}}, "failed": {"Tauc gap, between like materials": "an error in a change of 29%, against a bar of 9% and 24% for predicting no change"}}, "atoms_in_the_cell": {"Ge": 26, "In": 8, "Se": 31, "Te": 35}, "density_g_per_cm3": 5.029, "youngs_modulus_gpa": 19.804, "mean_coordination": 2.8, "mean_bond_length_angstrom": 2.592, "formation_energy_ev_per_atom": -0.137, "static_dielectric_constant": 14.393, "refractive_index": 3.273, "tauc_gap_ev": 1.027, "bulk_modulus_gpa": 14.988, "shear_modulus_gpa": 7.737, "electronic_dielectric_constant": 9.674, "hse06_gap_between_levels_at_gamma_ev": 1.141, "failures": [], "structure_from_the_learned_potential": {"cubic_cell_side_angstrom": 14.66, "positions_angstrom": {"Ge": [[10.08, 6.988, 8.146], [12.543, 0.064, 11.133], [6.104, 0.439, 7.692], [2.721, 11.846, 10.855], [12.92, 1.107, 7.914], [2.103, 14.141, 2.322], [2.37, 8.018, 0.945], [5.659, 0.134, 0.95], [9.919, 11.181, 12.136], [4.542, 9.011, 7.745], [11.104, 14.559, 13.099], [1.402, 7.68, 6.553], [6.905, 11.365, 7.959], [8.24, 0.071, 3.288], [5.982, 6.028, 11.538], [4.944, 6.279, 7.942], [14.465, 7.167, 13.094], [11.272, 4.764, 5.042], [12.772, 9.172, 6.82], [6.945, 5.874, 0.567], [2.755, 0.359, 13.458], [3.888, 9.185, 12.891], [12.475, 6.181, 10.524], [10.278, 6.933, 4.45], [5.136, 3.031, 10.124], [4.995, 5.184, 3.374]], "In": [[11.177, 5.526, 1.233], [0.787, 10.161, 3.806], [1.879, 2.988, 8.157], [14.292, 13.657, 5.092], [9.22, 7.402, 12.349], [3.003, 4.431, 0.328], [13.471, 3.499, 5.58], [12.553, 3.273, 12.726]], "Se": [[8.378, 0.538, 6.995], [7.846, 0.987, 1.139], [1.634, 2.36, 14.203], [10.791, 1.935, 14.15], [2.383, 6.698, 13.556], [13.906, 3.315, 8.219], [6.603, 9.57, 6.476], [5.973, 3.755, 12.23], [4.06, 9.608, 0.752], [5.146, 0.398, 13.342], [2.031, 13.171, 0.159], [11.741, 8.007, 11.865], [0.095, 5.867, 10.99], [2.811, 3.161, 10.543], [5.723, 12.447, 1.332], [11.114, 0.807, 9.372], [5.542, 3.973, 1.135], [5.199, 12.909, 7.36], [6.131, 4.182, 8.334], [7.857, 6.719, 10.277], [6.083, 0.85, 10.01], [6.138, 9.974, 9.808], [2.191, 12.549, 4.089], [12.553, 6.643, 8.203], [11.015, 4.404, 10.959], [14.213, 1.622, 11.63], [4.88, 1.685, 6.119], [10.333, 8.63, 6.152], [5.915, 7.251, 13.596], [12.155, 1.109, 5.698], [2.82, 9.061, 5.236]], "Te": [[13.671, 5.001, 14.655], [8.069, 2.037, 4.951], [12.947, 11.242, 4.57], [10.594, 13.709, 3.44], [6.353, 12.733, 3.769], [8.869, 13.531, 12.339], [2.611, 0.657, 6.836], [8.212, 10.683, 3.705], [2.32, 14.423, 10.929], [6.48, 7.411, 2.66], [7.815, 6.0, 4.818], [14.437, 0.739, 2.711], [12.509, 11.101, 12.902], [0.856, 3.079, 3.725], [9.79, 11.743, 1.68], [9.1, 5.043, 13.962], [5.264, 11.605, 11.595], [10.667, 3.387, 2.93], [0.005, 13.843, 7.991], [0.106, 9.167, 1.267], [10.866, 8.091, 2.262], [4.061, 1.177, 2.715], [8.45, 9.747, 13.661], [2.457, 6.033, 2.7], [9.308, 12.286, 8.219], [1.003, 8.798, 8.94], [2.466, 11.113, 8.281], [13.961, 7.435, 5.066], [2.719, 5.331, 6.61], [9.538, 4.52, 6.973], [10.135, 10.131, 9.717], [3.842, 6.822, 10.334], [12.444, 13.097, 0.127], [1.398, 10.275, 12.388], [13.466, 12.382, 10.468]]}}, "structure_relaxed_by_dft": {"cubic_cell_side_angstrom": 14.751, "positions_angstrom": {"Ge": [[10.064, 6.958, 8.188], [12.594, 0.151, 10.977], [6.106, 0.517, 7.644], [2.843, 11.79, 10.949], [13.046, 1.294, 7.786], [2.106, 14.077, 2.292], [2.165, 7.896, 1.233], [5.656, 14.702, 0.801], [9.93, 11.255, 12.119], [4.502, 9.142, 7.71], [11.234, 14.687, 13.003], [1.386, 7.759, 6.706], [6.851, 11.492, 7.858], [8.337, 0.208, 3.095], [6.012, 6.068, 11.793], [5.028, 6.508, 8.266], [14.599, 7.278, 13.244], [11.443, 4.8, 5.052], [12.77, 9.245, 7.043], [7.048, 5.782, 0.745], [2.578, 14.68, 13.562], [3.739, 9.009, 13.358], [12.528, 6.29, 10.664], [10.357, 6.942, 4.493], [5.148, 3.095, 10.234], [5.132, 5.187, 3.602]], "In": [[11.341, 5.581, 1.2], [0.602, 10.213, 3.9], [1.916, 3.142, 8.273], [14.396, 13.779, 5.029], [9.263, 7.447, 12.544], [2.864, 4.017, 0.652], [13.809, 3.664, 5.394], [12.74, 3.284, 12.749]], "Se": [[8.362, 0.433, 6.838], [7.829, 0.892, 0.884], [1.538, 1.844, 14.287], [10.975, 1.916, 14.166], [2.317, 6.778, 13.848], [14.024, 3.494, 8.129], [6.405, 9.805, 6.264], [5.936, 3.755, 12.394], [3.911, 9.438, 1.119], [4.984, 0.048, 13.312], [2.109, 12.821, 0.28], [11.749, 8.124, 11.965], [0.076, 6.0, 11.105], [2.835, 3.228, 10.665], [5.879, 12.388, 1.318], [11.198, 0.927, 9.195], [5.739, 3.933, 1.496], [5.128, 13.084, 7.396], [6.134, 4.324, 8.492], [7.9, 6.68, 10.486], [6.099, 0.915, 9.979], [6.222, 10.01, 9.697], [2.093, 12.556, 4.144], [12.558, 6.725, 8.336], [11.099, 4.487, 11.106], [14.312, 1.683, 11.418], [4.956, 1.885, 6.11], [10.373, 8.637, 6.215], [5.966, 7.213, 13.917], [12.361, 1.328, 5.546], [2.697, 9.239, 5.396]], "Te": [[13.83, 4.996, 14.725], [8.209, 2.09, 4.895], [12.943, 11.373, 4.783], [10.744, 14.045, 3.183], [6.559, 12.869, 3.712], [8.969, 13.644, 12.291], [2.643, 0.894, 6.792], [8.504, 10.866, 3.722], [2.203, 14.277, 11.022], [6.63, 7.427, 2.786], [7.896, 5.978, 4.952], [14.663, 0.702, 2.699], [12.589, 11.193, 12.731], [1.048, 3.547, 3.349], [10.004, 11.889, 1.647], [9.204, 5.051, 14.099], [5.415, 11.629, 11.521], [10.758, 3.457, 2.909], [0.03, 14.117, 7.915], [14.678, 9.175, 1.374], [10.868, 8.12, 2.277], [4.171, 0.928, 2.691], [8.467, 9.863, 13.71], [2.483, 6.189, 3.262], [9.316, 12.299, 8.125], [0.99, 8.866, 9.092], [2.445, 11.169, 8.385], [13.993, 7.535, 5.258], [2.851, 5.523, 6.829], [9.695, 4.479, 7.007], [10.086, 10.187, 9.692], [3.893, 7.026, 10.627], [12.74, 13.243, 14.546], [1.437, 10.355, 12.561], [13.424, 12.516, 10.242]]}}, "run_times": ["melt and quench on a learned NEP in LAMMPS, and an anneal on PET-MAD-S 1.6, 6 runs (100 atoms): 1,292 to 1,519 s each on 4 vCPUs (AMD EPYC).", "r²SCAN+rVV10 relaxation in VASP, 6 runs (100 atoms): 858 to 1,656 s each on 16 vCPUs (AMD EPYC, Intel Xeon).", "r²SCAN response to a field in VASP, 4 runs (100 atoms): 1,542 to 2,868 s each on 16 vCPUs (AMD EPYC, Intel Xeon).", "r²SCAN+rVV10 force constants in VASP, 4 runs (100 atoms): 550 to 994 s each on 16 vCPUs (AMD EPYC).", "r²SCAN+rVV10 elastic constants in VASP, 6 runs (100 atoms): 864 to 1,464 s each on 16 vCPUs (AMD EPYC, Intel Xeon).", "HSE06 levels in VASP, 4 runs (100 atoms): 212 to 399 s each on 16 vCPUs (AMD EPYC).", "r²SCAN optical spectrum in VASP, 4 runs (100 atoms): 429 to 762 s each on 16 vCPUs (AMD EPYC, Intel Xeon)."]}